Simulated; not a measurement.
{"formula": "La2Pd9Bi", "space_group": "P4/mmm", "property": "orbital make-up of the electronic states", "method": {"name": "r²SCAN, with Löwdin's projections of the states", "program": "our DFT code", "known_error": "In our tests on 61 crystals, our DFT code and VASP agreed within 0.05 eV on a centre and 1 point on a share nine times in ten, but another choice of orbitals often changes a share by 10 to 60% of itself, and typically moves a centre by 0.1 eV, or by 0.3 for an early metal's d and 0.7 for a metal's p."}, "notes": ["Our DFT code projects the states on free atoms' orbitals, made orthogonal by Löwdin's method, and our own script averages over energy, so counts and shares are approximate.", "A shell's centre is the mean energy of the middle 80% of its filled states, over all its element's atoms, and its marks are the means around their 10% and 90% points. Its count includes its share of the bonds, so a formally empty shell has one too.", "Energies are from the Fermi level, and states are counted down to −12 eV, or −17 for La 5d, Bi 6s and Bi 6p. A shell may have gaps between its marks, so its centre is a mean and needn't be a level. Weight in a distant band can pull a mark far out, and the centre too.", "Densities of states are of both spins, and are converged to about 5%, except beside narrow peaks and in dips. Those at the Fermi level are averaged over about 0.1 eV, so beside a steep edge they take in its tail.", "The rest of the states lies in shells that aren't named, such as most elements' outer s, or in no orbital, as between the atoms. Most metals' empty p shells aren't projected on, so their neighbours' counts and shares take in part of that weight.", "The d shell of La is wide enough to take in part of the neighbours' states, so its weight in the filled states and at the Fermi level can be too high.", "The f shell of La is empty in the free atom, so its count is mixed in from other states, and its weight in the filled states and at the Fermi level depends much on the projection.", "These states are calculated without spin–orbit coupling, which would split Bi 6p."], "structure": {"cell": {"a": 4.183, "c": 12.419}, "sites": [["La", "2g", 0, 0, 0.3314], ["Pd", "1c", 0.5, 0.5, 0], ["Pd", "2e", 0, 0.5, 0.5], ["Pd", "2h", 0.5, 0.5, 0.3262], ["Pd", "4i", 0, 0.5, 0.1594], ["Bi", "1a", 0, 0, 0]], "relaxed_in": "r²SCAN", "starting_structure": "a calculated one from the Alexandria database"}, "values": {"filled_shells": {"La 5d": {"electrons_per_atom": 2.2, "centre_eV": -3.09, "lower_mark_eV": -4.6, "upper_mark_eV": -0.9}, "La 4f": {"electrons_per_atom": 0.3, "centre_eV": -2.56, "lower_mark_eV": -4.0, "upper_mark_eV": -1.1}, "Pd 4d": {"electrons_per_atom": 9.3, "centre_eV": -2.81, "lower_mark_eV": -4.3, "upper_mark_eV": -1.4}, "Bi 6s": {"electrons_per_atom": 1.7, "centre_eV": -11.42, "lower_mark_eV": -12.5, "upper_mark_eV": -2.9}, "Bi 6p": {"electrons_per_atom": 2.9, "centre_eV": -4.65, "lower_mark_eV": -6.0, "upper_mark_eV": -1.1}}, "states_at_the_fermi_level_per_eV_per_atom": 0.25, "mean_states_per_eV_per_atom_in_ranges_from_the_fermi_level": {"−1.5 to 0 eV": 0.66, "−0.3 to 0 eV": 0.25, "0 to 0.3 eV": 0.26, "0 to 1.5 eV": 0.31}, "shares_at_the_fermi_level_percent": {"Pd 4d": 32, "Bi 6p": 17, "La 5d": 16, "La 4f": 2, "Bi 6s": 1, "the rest": 33}, "states_at_the_fermi_level_per_eV_per_atom_of_its_element": {"La 5d": 0.24, "La 4f": 0.033, "Pd 4d": 0.11, "Bi 6s": 0.02, "Bi 6p": 0.5}}, "ground_state": {"method": "r²SCAN", "program": "our DFT code", "energy_above_hull_meV_per_atom": 35, "magnetic_order": "none"}, "notes_on_the_results": {"notes": ["Within 1.5 eV of the Fermi level the density of states, per eV and atom and averaged over about 0.1 eV, is highest (1.40) at the lower end of that range. Within 1.5 eV of the Fermi level it is lowest (0.23) at +1.35 eV.", "The remaining notes are on the crystal's structure and ground state.", "The crystal lies 35 meV per atom above another structure of this formula, one from our own calculations in space group Amm2."]}, "run_times": {"this_property": ["Our DFT code, r²SCAN single point with density of states (12 atoms, 243 k-points, 1,536-point k-mesh for the density of states): 26 s on 16 vCPUs (AMD EPYC)."]}}